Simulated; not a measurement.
{"formula": "KCu3Te2", "space_group": "C2/m", "property": "relaxed structure and formation energy", "method": {"name": "r²SCAN", "program": "dft", "known_error": "On compounds other than oxides and halides in our tests, it missed measured formation enthalpies by 0.06 eV per atom and volumes by 1.6% on average. Its competing phases and elements may have used one too. Put on one zero, their energies agreed within 0.13 meV per atom in nine of ten, but about one magnetic run in fifty ended in another state."}, "notes": ["DFT took every step of the relaxation. No distortion of lower symmetry was looked for, except any that an order of spins or orbitals brings, so the crystal may be unstable against one.", "The values with spin–orbit coupling rest on a further run, with no atom moved. All the others leave it out.", "The hull is built from a list of measured and predicted phases of these elements, in the same method. Most of those were relaxed by a learned potential and then loosely by DFT, which in a few left the potential's cell as it was.", "In our tests the cohesive energies of 22 transition metals missed by 0.4 eV per atom on average, and a compound carries its elements' errors in proportion.", "A label such as Cu1 counts that element's sites, in the structure's order.", "The formation energy is relative to bcc K, fcc Cu and trigonal Te.", "Our list of phases has no other structure of this formula, so none was compared.", "r²SCAN puts Cu's and Ag's filled d levels too high, so such a compound's gap is typically 0.6 to 1.1 eV too narrow, and can close."], "caution": "Some of these results are doubtful; see the notes after them.", "values": {"formation_energy_eV_per_atom": -0.399, "energy_above_hull_meV_per_atom": 20, "cohesive_energy_eV_per_atom": 3.24, "band_gap_eV": 0.88, "gap_is_direct": true, "least_direct_gap_eV": 0.88, "density_g_per_cm3": 5.7, "volume_Å3_per_atom": 23.55, "magnetic_order": "none", "formation_energy_with_spin_orbit_eV_per_atom": -0.391, "band_gap_with_spin_orbit_eV": 0.82, "least_direct_gap_with_spin_orbit_eV": 0.82, "dimensions_of_bonding": 3, "is_polar": false, "nearest_neighbours_Å": {"Cu–Cu": 2.46, "Cu–Te": 2.53, "K–Te": 3.54}, "neighbours": {"K": "7 Te at 3.54 to 3.63 Å and 1 Cu at 3.56 Å", "Cu1": "3 Te (1 at 2.53 and 2 at 2.57 Å) and 4 Cu (2 at 2.62 and 2 at 2.74 Å)", "Cu2": "5 Cu (1 at 2.46, 2 at 2.63 and 2 at 2.74 Å) and 4 Te (1 at 2.58, 2 at 2.85 and 1 at 2.89 Å) [CuTe₄ tetrahedron, uneven bonds, angles 96 to 122°]", "Cu3": "4 Cu (1 at 2.46, 1 at 2.61 and 2 at 2.62 Å) and 4 Te (1 at 2.57, 1 at 2.78 and 2 at 2.82 Å) [CuTe₄ tetrahedron, angles 97 to 122°]", "Te1": "6 Cu at 2.53 to 2.85 Å and 3 K (2 at 3.54 and 1 at 3.60 Å)", "Te2": "5 Cu (3 at 2.57, 1 at 2.78 and 1 at 2.89 Å) and 4 K (2 at 3.56 and 2 at 3.63 Å)"}, "lowest_mixture_of_other_formulas": [{"formula": "KCu2Te2", "space_group": "I4/mmm", "share_of_atoms": 0.833, "formation_energy_eV_per_atom": -0.503, "structure_is_by_analogy": true}, {"formula": "Cu", "share_of_atoms": 0.167}], "energy_above_that_mixture_meV_per_atom": 20}, "measured": ["Measured at an unlisted temperature: a = 16.453 Å, b = 4.294 Å, c = 8.661 Å and β = 111.86° (Savelsberg and Schäfer, Materials Research Bulletin 16, 1291, 1981; COD 1525201). The relaxed volume is 0.5% smaller. In the measured cell, the relaxed fractional coordinates put every atom within 0.28 Å of its measured place. One Cu atom's 5 nearest Cu in the measured crystal lie at a mean of 2.74 Å, and in the relaxed one the same atoms lie at a mean of 2.64 Å. Either the calculation or the measurement may be at fault, since published coordinates are often much less sure than the cell.", "Measured: volume 23.66 Å³/atom (diffraction)."], "structure": {"cell": {"a": 16.455, "b": 4.233, "c": 8.694, "beta": 111.02}, "sites": [["K", "4i", 0.1312, 0, 0.0438], ["Cu", "4i", 0.0863, 0, 0.4147], ["Cu", "4i", 0.3004, 0, 0.5227], ["Cu", "4i", 0.4173, 0, 0.4094], ["Te", "4i", 0.2034, 0, 0.6993], ["Te", "4i", 0.4782, 0, 0.7513]], "relaxed_in": "r²SCAN", "before_relaxation": {"source": "a measured one from the Crystallography Open Database", "space_group": "C2/m", "cell": {"a": 16.453, "b": 4.294, "c": 8.661, "beta": 111.86}, "sites": [["K", "4i", 0.1336, 0, 0.0446], ["Cu", "4i", 0.0696, 0, 0.4136], ["Cu", "4i", 0.3041, 0, 0.5289], ["Cu", "4i", 0.4157, 0, 0.3976], ["Te", "4i", 0.2017, 0, 0.6939], ["Te", "4i", 0.4787, 0, 0.7577]]}}, "notes_on_the_results": {"notes": ["Through its 3 Te, Cu1 shares edges with 4 Cu, and corners with 5 Cu (Cu–Te–Cu 80 to 111°). Through its 4 Te, Cu2 shares a face with 1 Cu, edges with 4 Cu, and corners with 8 Cu (Cu–Te–Cu 80 to 119°). Through its 4 Te, Cu3 shares a face with 1 Cu, edges with 3 Cu, and corners with 9 Cu (Cu–Te–Cu 85 to 119°). That count leaves out K.", "Started from a learned potential's guess instead, DFT relaxes the crystal into another form, which isn't clearly lower.", "No moments survive from a start with parallel spins.", "The band gap is direct, at Γ. The valence bands are as high at a point near k = (0.2, 0, −0.23), to within 0.01 eV. Here k is in the reciprocal axes of the conventional cell."]}, "run_times": {"relaxation_and_ground_state": ["r²SCAN single point (12 atoms, 36 k-points, spin-polarised): 3 s on one H100 GPU.", "r²SCAN single point, 3 runs (12 atoms): from 16 s to 29 s (both of those: 192 k-points) on 4 vCPUs, summing to 68 s.", "r²SCAN single point, 4 runs (12 atoms): from 15 s (144 k-points) to 25 s (36 k-points, spin-polarised) on 16 vCPUs (Intel Xeon), summing to 74 s.", "r²SCAN relaxation, 2 runs (12 atoms): 29 s (80 k-points, 5 steps) and 33 s (36 k-points, 6 steps) on 4 vCPUs (Intel Xeon Platinum 8488C).", "r²SCAN relaxation (12 atoms, 80 k-points, 4 steps): 22 s on 16 vCPUs (Intel Xeon).", "r²SCAN single point with band energies, 2 runs (12 atoms, 96 k-points): 3 s (bands at 17 k-points) and 3 s (bands at 156 k-points) on one H100 GPU.", "r²SCAN+SOC single point with band energies (12 atoms, 48 k-points, bands at 12 k-points): 34 s on 16 vCPUs (Intel Xeon).", "Together these used 43 vCPU-minutes and 9 s of an H100."]}}